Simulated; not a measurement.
{"formula": "YPd4As2", "space_group": "P4_2/mnm", "property": "relaxed structure and formation energy", "method": {"name": "r²SCAN", "program": "dft", "known_error": "On compounds other than oxides and halides in our tests, it missed measured formation enthalpies by 0.06 eV per atom and volumes by 1.6% on average. Its competing phases and elements may have used any of our builds. Put on one zero, their energies agreed within 0.13 meV per atom in nine of ten, but about one magnetic run in fifty ended in another state."}, "notes": ["A learned potential took the relaxation's first steps, and DFT finished it. No distortion of lower symmetry was looked for, except any that an order of spins or orbitals brings, so the crystal may be unstable against one.", "The hull is built from a list of measured and predicted phases of these elements, in the same method. Most of those were relaxed by a learned potential and then loosely by DFT, which in a few left the potential's cell as it was.", "In our tests the cohesive energies of 22 transition metals missed by 0.4 eV per atom on average, and a compound carries its elements' errors in proportion.", "The states at the Fermi level are averaged over about 0.1 eV.", "The formation energy is relative to hcp Y (ferromagnetic in r²SCAN, unlike the real metal; the moments lower that metal by about 40 meV per Y atom), fcc Pd (ferromagnetic in r²SCAN, unlike the real metal; the moments lower that metal by about 10 meV per Pd atom) and black As (not its usual form).", "Our list of phases has no other structure of this formula, so none was compared."], "values": {"formation_energy_eV_per_atom": -0.772, "energy_above_hull_meV_per_atom": 9, "cohesive_energy_eV_per_atom": 4.52, "band_gap_eV": 0.0, "states_at_fermi_level_per_eV_per_atom": 0.46, "unenhanced_sommerfeld_coefficient_mJ_per_K2_per_mol_of_atoms": 1.09, "density_g_per_cm3": 9.21, "volume_Å3_per_atom": 17.11, "magnetic_order": "none", "dimensions_of_bonding": 3, "is_polar": false, "nearest_neighbours_Å": {"Pd–As": 2.53, "Y–As": 3.03}, "neighbours": {"Y": "6 As (2 at 3.03 and 4 at 3.15 Å) and 12 Pd (8 at 3.36 and 4 at 3.42 Å) [YAs₆ octahedron, angles 80 to 100°]", "Pd": "3 As (1 at 2.53 and 2 at 2.55 Å), 6 Pd (1 at 2.73, 1 at 2.84 and 4 at 2.85 Å) and 3 Y (2 at 3.36 and 1 at 3.42 Å)", "As": "6 Pd (2 at 2.53 and 4 at 2.55 Å) and 3 Y (1 at 3.03 and 2 at 3.15 Å)"}, "lowest_mixture_of_other_formulas": [{"formula": "Y3Pd7As4", "space_group": "C2/m", "share_of_atoms": 0.667, "formation_energy_eV_per_atom": -0.984, "structure_is_from": "Alexandria"}, {"formula": "Pd5As2", "space_group": "P6_3", "share_of_atoms": 0.333, "formation_energy_eV_per_atom": -0.376, "structure_is_by_analogy": true}], "energy_above_that_mixture_meV_per_atom": 9}, "structure": {"cell": {"a": 7.696, "c": 4.043}, "sites": [["Y", "2a", 0, 0, 0], ["Pd", "8i", 0.1629, 0.5861, 0], ["As", "4f", 0.2785, 0.2785, 0]], "relaxed_in": "r²SCAN", "before_relaxation": {"source": "a calculated one, made by putting other elements into a structure from the Materials Project or the Crystallography Open Database and relaxing it with the learned potential PET-OMat", "space_group": "P4_2/mnm", "cell": {"a": 7.765, "c": 4.051}, "sites": [["Y", "2a", 0, 0, 0], ["Pd", "8i", 0.163, 0.5862, 0], ["As", "4f", 0.2797, 0.2797, 0]]}}, "notes_on_the_results": {"notes": ["Through its 6 As, Y shares edges with 2 Y and 12 Pd, and corners with 8 Y (Y–As–Y 140°) and 12 Pd. Through its 3 As, Pd shares edges with 3 Y and 1 Pd, and corners with 3 Y and 13 Pd (Pd–As–Pd 68 to 147°).", "The relaxed crystal is itself among the listed phases, one built by analogy with a form of YNi₄As₂.", "No lower state came from starting with parallel spins."]}, "run_times": {"relaxation_and_ground_state": ["The learned potential PET-MAD, first guess at the structure, which DFT may not use (14 atoms): 11 s on 4 vCPUs (Intel Xeon).", "r²SCAN single point, 5 runs (14 atoms): from 8 s (160 k-points, light settings) to 29 s (384 k-points) on 4 vCPUs, summing to 84 s.", "r²SCAN relaxation (14 atoms, 160 k-points, 6 steps): 14 s on 16 vCPUs (AMD EPYC).", "r²SCAN relaxation (14 atoms, 384 k-points, 4 steps): 47 s on 4 vCPUs (Intel Xeon Platinum 8488C).", "r²SCAN single point with band energies (14 atoms, 180 k-points, bands at 109 k-points): 2.4 min on 4 vCPUs (AMD EPYC 7R43).", "Together these used 23 vCPU-minutes."]}}